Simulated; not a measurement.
{"defect": "a vacancy of O", "passivant": "NH", "place": "0.7 Å into the amorphous Al₂O₃ from interface 1, orthorhombic Hf₀.₅Zr₀.₅O₂(100) under amorphous Al₂O₃", "stack": "orthorhombic Hf₀.₅Zr₀.₅O₂(100) on amorphous Al₂O₃", "series": ["the passivants of one O vacancy (at O253, a vacancy of O) in a stack of orthorhombic Hf₀.₅Zr₀.₅O₂(100) on amorphous Al₂O₃, by the passivant"], "model": "The clean cell has 285 atoms and is 11.3 × 11.3 Å in the plane. It repeats 13 Å of orthorhombic Hf₀.₅Zr₀.₅O₂ and 11 Å of amorphous Al₂O₃, with no vacuum. The periodic stack has 13 Å of orthorhombic Hf₀.₅Zr₀.₅O₂(100), at its own lattice, and 11 Å of amorphous Al₂O₃, with two abrupt interfaces and no hydrogen. The crystal's longest axis is normal to the interfaces, so it is polarised along them, and not across them. The glass was melted and quenched between the crystal's faces, with springs to keep the crystal whole, on the learned potential NEP89, and then annealed on the learned potential PET-MAD, while a restraint kept the layers from polarising along the normal. This one was chosen from 8 that r²SCAN relaxed, by their energies, gaps, built-in fields and odd coordinations. It was made with Hf, of which Zr then replaced half, in an ordered pattern. r²SCAN aged it by keeping whichever of 322 local disturbances lowered it, and relaxed its atoms and its period. The disorder of so small a cell leaves a built-in field of about 0.3 V/nm in the orthorhombic Hf₀.₅Zr₀.₅O₂, in r²SCAN. It is one model of many possible local structures.", "method": "Plane-wave PAW DFT in our DFT code, with waves that fade out about a cutoff of 510 eV and end at 561, the one k-point (¼, ¼, ¼) and 0.01 eV of Gaussian smearing. The meta-GGA r²SCAN and the screened hybrid HSE06 each relaxed all the atoms, at a fixed lattice. The learned potential PET-MAD, which knows no charge, relaxed 36 starts of the bare defect and 78 with the passivant, and proposed their forms. Rough neutral single points, and then the relaxed states' orbitals, suggested which charges could be stable with the Fermi level between about 0.0 and 5.8 eV on HSE06's scale below. No charge past ±4 was tried, nor past ±2 in a cell that differs from the clean one only by an O atom or an added H. This case is an exception, as its search went on to +6. r²SCAN relaxed the likeliest forms, and any that were built by rule, with the charge +2, +1 or 0 when bare and +6, +5, +4, +3, +2, +1 or 0 with the passivant. In each charge that the bare defect or the passivated one held, it also relaxed any new form among the lowest two that another learned potential found from those forms and 32 or more distortions. For the bare and the passivated defect that search had two rounds, whose starts and forms are counted together, repeats included. The second had more and other distortions, and handed up to twice as many forms to r²SCAN. There were also starts with the guest bonded to nearby O atoms, as nitrite, sulfite or selenite, and with any H of its own as a proton beside it. HSE06 relaxed the lowest of them, and further starts. Each charge's lowest state was then solved again with a free spin and a search for lower electronic states. A charge counts only if it stays at the defect, and its periodic images are removed by this study's own solution of Komsa and Pasquarello's model for layered dielectrics. The single points are only of the charges that HSE06 holds. So small a cell can't show a shallow level. A layer's band edges are calculated apart, in the same functional on a k-mesh, and lined up by the potential at its inner atoms. They are the bulk material's, and lack a thin layer's confinement, though a monolayer's are those of the lone sheet. A crystal's have r²SCAN's shift from spin–orbit coupling, which nothing else has, and a glass's lie in the tails of its bands. No energy has vibrations or temperature.", "known_errors": "Against 10 measured activation energies of H₂'s reaction with dangling bonds and of the H's loss, with zero-point terms, HSE06 was 0.35 eV off on average (16% of their size). That missed our marks, but beat predicting no change between like cases. The others' mean misses were: HISS 0.36 eV (17%), r²SCAN 0.39 eV (18%). At the Si and Ge of a channel, its barriers counted from H₂ in the gas were on average 0.33 eV too low (21%), and its energies to free an H atom 0.48 eV too high (18%). Some of the measured barriers count from H₂ dissolved in the oxide, which could move that first error by 0.1 eV (6%) either way. Those are all in Si, SiGe, SiC or SiO₂, and no other material's, passivant's or step's energy was checked. r²SCAN's anharmonic X–H stretches were on average 2.6% from 12 measured ones, some of them on free surfaces. That failed our check, as it did no better between like cases than predicting no change. Against 10 measured levels of dangling bonds at Si and SiC under SiO₂, HSE06 was 0.58 eV off on average (28% of the gap). That failed our check, as it did no better between like cases than predicting no change. On Si its +1/0 levels were on average 0.31 eV too low (28%), and its 0/−1 levels 0.13 eV too high (12%). On SiC those of a C adatom over a second-layer C, which may not be the measured centre, were 2.01 eV too high (62%). Against 46 measured levels of main-group defects in bulk crystals, placed in the middle of such stacks' channels, HSE06 gave a value for 43, and was 0.13 eV off on average (7% of the gap). That missed our marks, but beat predicting no change between like cases. Against 24 measured levels of transition metals placed likewise, HSE06 was 0.18 eV off on average (13% of the gap). That passed our check. Against 9 measured levels in insulators, which are less surely assigned, HSE06 gave a value for 7, and was 0.54 eV off on average (8% of the insulator's calculated gap), mostly too low. That missed our marks, but beat predicting no change between like cases. Against 36 measured valence offsets at insulators, HSE06 was 0.73 eV off on average (36% of their size), mostly too low. That missed our marks, but beat predicting no change between like cases. HSE06's isotropic hyperfine couplings were a median of 22% from 9 measured ones. That missed our marks, but beat predicting no change between like cases. A 4×4 k-mesh moved r²SCAN's formation energies of seven defects by up to 0.03 eV (about 1%) in a stack on Si that is 12 Å wide, and a Si vacancy's by 0.18 eV (about 5%) in one of 11 Å. The search for forms had one round unless the method says two, and it can miss a lower one, above all in a glass. After one round, a harder search put some charge over 0.1 eV lower in r²SCAN in 18 of 70 random defects, by 0.55 eV on average (19% of those formation energies) and up to 1.3. After two, a third round did so in 8 of 50 others, by 0.47 eV on average (23% of those formation energies) and up to 1.0. A state with fewer than two unpaired electrons had our DFT code's light search for lower electronic states, and its standard one lowered none of 180 such states. In 139 defects, VASP's r²SCAN levels on the same structures differed by 0.02 eV on average (0.8% of the first layer's HSE06 gap). In 73 cases drawn at random, a wider search from another seed found a passivated form over 0.1 eV lower in r²SCAN for 21, by up to 3.44 eV (74% of its binding energy). In 69 cases, VASP's r²SCAN binding energy on the same structures differed by 0.03 eV on average (0.5%).", "notes": ["In HSE06's charge +6 the group has come apart, as H287 has left it.", "In HSE06's charge +5 the group has come apart, as H287 has left it.", "In HSE06's charge +4 the group has come apart, as H287 has left it.", "In HSE06 the valence band of amorphous Al₂O₃ reaches into the gap of orthorhombic Hf₀.₅Zr₀.₅O₂, to 0.36 eV, so a level or a Fermi level under that lies in that band.", "Bare: No vacancy was annealed. An ionic glass can close up around an ionised one, so charge +2 may reach lower forms, which would raise its levels. In two bulk cells of amorphous IGZO, anneals gained 0.5 to 0.9 eV, though much of that may have been the glass's own ageing.", "Bare: A level within about 1 eV of an edge of amorphous Al₂O₃ may be that of a carrier which the glass traps by itself, beside the defect.", "With the passivant: In HSE06 these atoms have left their sites in the clean stack, by up to 1.7 Å: in charge +6, O228. The energies and levels of such a charge include that rearrangement.", "With the passivant: In charge +6 and 0 the atoms ended in different forms in HSE06 and r²SCAN, so part of their difference is one of structure.", "With the passivant: A level within about 1 eV of an edge of amorphous Al₂O₃ may be that of a carrier which the glass traps by itself, beside the defect."], "conventions": "Edges, levels and orbitals count from each functional's own valence edge of orthorhombic Hf₀.₅Zr₀.₅O₂, where that layer comes nearest to the bare defect. A built-in field makes that edge vary with depth, which moves any energy that changes the charge. A binding energy is what it takes to remove the passivant, and a reaction energy is negative where passivation gives energy off. An energy at an edge or at mid-gap has the Fermi level there in orthorhombic Hf₀.₅Zr₀.₅O₂, and each defect in its lowest held charge. Atoms keep their numbers in the clean stack, added ones follow those, and z runs across the layers. Each near atom is at its periodic image nearest the defect, so a bond may cross the cell's edge. An IAO charge is an atom's charge in our DFT code's intrinsic atomic orbitals.", "band_edges_eV": {"HSE06": {"orthorhombic Hf₀.₅Zr₀.₅O₂": {"valence": 0.0, "conduction": 5.57}, "amorphous Al₂O₃": {"valence": 0.36, "conduction": 5.79}}, "HISS": {"orthorhombic Hf₀.₅Zr₀.₅O₂": {"valence": 0.0, "conduction": 6.44}, "amorphous Al₂O₃": {"valence": 0.36, "conduction": 6.86}}, "TASK": {"orthorhombic Hf₀.₅Zr₀.₅O₂": {"valence": 0.0, "conduction": 5.2}, "amorphous Al₂O₃": {"valence": 0.46, "conduction": 6.58}}, "r²SCAN": {"orthorhombic Hf₀.₅Zr₀.₅O₂": {"valence": 0.0, "conduction": 4.45}, "amorphous Al₂O₃": {"valence": 0.44, "conduction": 4.82}}, "G₀W₀ from HSE06, in the bulk crystal, on HSE06's scale, with no like correction to the defect's levels": {"known_error": "G₀W₀'s edges aren't shown to be better than the hybrids'. It has no vertex terms or vibrations, its gap of Si is 1.41 eV, or 26% over the 1.12 measured at room temperature, and a start from r²SCAN made seven crystals' gaps 6 to 15% narrower.", "orthorhombic Hf₀.₅Zr₀.₅O₂": {"valence": -0.77, "conduction": 5.62}}}, "binding_energy_eV": {"against a free NH radical": {"with both in charge +2": {"HSE06": 0.9, "HISS": 0.83, "r²SCAN": 0.89}, "with both in charge +1": {"HSE06": 3.46, "HISS": 3.52, "r²SCAN": 3.73}, "with both in charge 0": {"HSE06": 6.25, "HISS": 6.43, "r²SCAN": 6.43}, "at the valence edge": {"HSE06": 6.36, "HISS": 8.28}, "at mid-gap": {"HSE06": 2.64, "HISS": 2.25, "r²SCAN": 3.24}, "at the conduction edge": {"HSE06": 6.25, "HISS": 6.43, "r²SCAN": 6.43}}}, "reaction_energy_at_mid-gap_eV": {"exchanging atoms with N₂ molecules and H₂ molecules": {"HSE06": 0.83, "HISS": 1.06, "r²SCAN": 0.22}, "from NH₃, giving off H₂": {"HSE06": 1.94, "HISS": 2.28, "r²SCAN": 1.21}}, "effect on the gap of orthorhombic Hf₀.₅Zr₀.₅O₂": {"bare, it has a deep level in the gap; with the passivant, it has a deep level in the gap, though the search didn't reach charge +8, which may be lower": ["HSE06", "HISS", "TASK", "r²SCAN"]}, "lowest_held_charges_as_the_Fermi_level_rises_through_that_gap": {"bare": {"HSE06": ["+2", "+1", "0"], "HISS": ["+2", "+1", "0"], "TASK": ["+2", "+1", "0"], "r²SCAN": ["+2", "+1", "0"]}, "passivated": {"HSE06": ["+6", "+5", "+2", "+1", "0"], "HISS": ["+6", "+5", "+2", "+1", "0"], "TASK": ["+6", "+5", "+1", "0"], "r²SCAN": ["+6", "+5", "+2", "+1", "0"]}}, "charge_transition_levels_eV": {"bare": {"+2/+1": {"HSE06": 4.42, "HISS": 5.1, "TASK": 3.94, "r²SCAN": 3.6}, "+1/0": {"HSE06": 4.76, "HISS": 5.52, "TASK": 4.41, "r²SCAN": 4.04}}, "passivated": {"+6/+5": {"HSE06": 1.19, "HISS": 1.68, "TASK": 0.1, "r²SCAN": 0.33}, "+5/+4, which are never the lowest together in HSE06": {"HSE06": 1.49, "HISS": 2.01, "TASK": 0.81, "r²SCAN": 0.7}, "+5/+2": {"HSE06": 1.43, "HISS": 1.92, "TASK": 0.69, "r²SCAN": 0.61}, "+4/+2, which are never the lowest together in HSE06": {"HSE06": 1.39, "HISS": 1.88, "TASK": 0.63, "r²SCAN": 0.56}, "+2/+1": {"HSE06": 1.86, "HISS": 2.42, "TASK": 0.61, "r²SCAN": 0.76}, "+1/0": {"HSE06": 1.97, "HISS": 2.62, "TASK": 1.42, "r²SCAN": 1.34}}}, "agreement_of_the_functionals": {"spread_of_the_binding_energy_at_mid-gap": "0.99 eV, or 38% of HSE06's binding energy", "all_give_the_reaction_with_the_elements_one_sign": true}, "bare_at_mid-gap_in_HSE06": [{"charge": "+2", "net_spin_moment_mu_B": 0, "atoms": [{"atom": "Al200", "bonds_angstrom": {"O227": 1.825, "O283": 1.835, "O254": 1.861, "O261": 1.875, "O217": 1.916}, "iao_charge": 1.26, "iao_charge_in_the_clean_stack": 1.26}, {"atom": "Al180", "bonds_angstrom": {"O211": 1.735, "O137": 1.756, "O265": 1.758, "O237": 1.928, "O149": 2.086}, "iao_charge": 1.22, "iao_charge_in_the_clean_stack": 1.2}, {"atom": "Hf47", "bonds_angstrom": {"O120": 1.989, "O137": 2.039, "O130": 2.04, "O274": 2.088, "O261": 2.167, "O110": 2.179}, "iao_charge": 1.58, "iao_charge_in_the_clean_stack": 1.58}], "distances_across_the_defect_angstrom": {"Al180–Hf47": 3.26, "Al200–Hf47": 3.61, "Al200–Al180": 4.44}, "new_bonds_angstrom": {"Al153–O255": 2.19, "Al200–O254": 1.86}, "largest_move_of_a_host_atom_angstrom": {"within 5 Å": 0.71, "beyond": 0.2}, "included_correction_for_periodic_images_eV": 0.19}], "passivated_in_HSE06": [{"charge": "+6", "net_spin_moment_mu_B": 0, "atoms": [{"atom": "N286", "bonds_angstrom": {"O228": 1.216, "O261": 1.251, "Al200": 1.978}, "bond_angles_degrees": [106.7, 118.7, 133.1], "iao_charge": 0.33}, {"atom": "H287", "bonds_angstrom": {"O274": 0.967}, "iao_charge": 0.41}, {"atom": "Hf47", "bonds_angstrom": {"O130": 1.931, "O120": 1.992, "O137": 2.059, "O99": 2.066, "O110": 2.191, "O274": 2.27}, "iao_charge": 1.54, "iao_charge_in_the_clean_stack": 1.58}, {"atom": "O261", "bonds_angstrom": {"N286": 1.251, "Zr45": 2.349}, "bond_angles_degrees": [133.5], "iao_charge": -0.38, "iao_charge_in_the_clean_stack": -0.83}, {"atom": "O149", "bonds_angstrom": {"Al161": 1.948, "Hf49": 2.109, "Zr42": 2.175}, "bond_angles_degrees": [95.0, 105.8, 154.4], "iao_charge": -0.82, "iao_charge_in_the_clean_stack": -0.81}, {"atom": "Al180", "bonds_angstrom": {"O211": 1.711, "O265": 1.755, "O137": 1.775, "O237": 1.789}, "bond_angles_degrees": [85.1, 95.3, 104.5, 105.2, 124.0, 146.1], "iao_charge": 1.29, "iao_charge_in_the_clean_stack": 1.2}, {"atom": "Al151", "bonds_angstrom": {"O224": 1.704, "O208": 1.725, "O234": 1.772, "O285": 1.931}, "bond_angles_degrees": [84.2, 105.5, 109.6, 115.0, 119.4, 121.4], "iao_charge": 1.37, "iao_charge_in_the_clean_stack": 1.32}, {"atom": "O230", "bonds_angstrom": {"Al171": 1.747, "Al152": 1.889, "Al185": 1.974}, "bond_angles_degrees": [95.6, 114.4, 135.8], "iao_charge": -0.88, "iao_charge_in_the_clean_stack": -0.89}], "new_bonds_angstrom": {"Hf47–O99": 2.07, "O131–Al165": 2.17, "O137–Al192": 2.18, "O145–Al192": 1.84, "O146–Al172": 1.85, "Al172–O243": 1.74, "Al185–O230": 1.97, "Al200–O254": 1.83, "Al200–N286": 1.98, "O228–N286": 1.22, "O261–N286": 1.25, "O274–H287": 0.97}, "broken_bonds_angstrom": {"Hf47–O261": 3.03, "O149–Al180": 2.95, "Al151–O230": 2.72, "Al152–O228": 3.28, "Al172–O228": 3.31, "Al172–O261": 3.01, "Al187–O219": 2.62, "Al192–O228": 2.58, "Al200–O261": 2.63, "Al201–O243": 2.72, "Al204–O244": 2.75}, "largest_move_of_a_host_atom_angstrom": {"within 5 Å": 1.7, "beyond": 0.57}, "localised_orbitals": [{"eV": 2.65, "spin": "both", "filling": 0.0, "share_on_the_near_atoms": 0.94, "largest_shares": {"N286": 0.43, "O228": 0.25, "O261": 0.2}}], "included_correction_for_periodic_images_eV": 1.95}, {"charge": "+5", "net_spin_moment_mu_B": 1, "atoms": [{"atom": "N286", "bonds_angstrom": {"O261": 1.316, "O274": 1.349, "Hf47": 2.292}, "bond_angles_degrees": [76.9, 111.1, 118.3], "iao_charge": 0.11}, {"atom": "H287", "bonds_angstrom": {"O227": 0.976, "Zr42": 2.407}, "bond_angles_degrees": [80.2], "iao_charge": 0.36}, {"atom": "Zr41", "bonds_angstrom": {"O129": 1.993, "O235": 2.055, "O120": 2.074, "O145": 2.139, "O100": 2.141, "O108": 2.153}, "iao_charge": 1.64, "iao_charge_in_the_clean_stack": 1.66}, {"atom": "O274", "bonds_angstrom": {"N286": 1.349, "Al192": 1.906, "Hf47": 2.381}, "bond_angles_degrees": [69.6, 102.6, 135.0], "iao_charge": -0.47, "iao_charge_in_the_clean_stack": -0.83}, {"atom": "Hf47", "bonds_angstrom": {"O130": 1.937, "O137": 1.978, "O120": 1.999, "O99": 2.074, "O110": 2.24, "N286": 2.292, "O274": 2.381}, "iao_charge": 1.48, "iao_charge_in_the_clean_stack": 1.58}, {"atom": "O261", "bonds_angstrom": {"N286": 1.316, "Al200": 1.858, "Zr45": 2.442}, "bond_angles_degrees": [102.6, 115.0, 130.7], "iao_charge": -0.45, "iao_charge_in_the_clean_stack": -0.83}, {"atom": "Al172", "bonds_angstrom": {"O228": 1.773, "O223": 1.784, "O217": 1.818, "O243": 1.845}, "bond_angles_degrees": [89.7, 102.0, 103.6, 113.0, 119.9, 122.6], "iao_charge": 1.34, "iao_charge_in_the_clean_stack": 1.34}, {"atom": "Al201", "bonds_angstrom": {"O244": 1.745, "O150": 1.798, "O242": 1.809, "O250": 1.819}, "bond_angles_degrees": [86.9, 90.1, 101.7, 120.4, 121.8, 130.8], "iao_charge": 1.33, "iao_charge_in_the_clean_stack": 1.31}], "new_bonds_angstrom": {"Zr42–H287": 2.41, "Hf47–O99": 2.07, "Hf47–N286": 2.29, "Hf50–O100": 2.54, "Al172–O243": 1.85, "Al200–O254": 1.81, "O227–H287": 0.98, "O261–N286": 1.32, "O274–N286": 1.35}, "broken_bonds_angstrom": {"Zr41–O274": 3.12, "Hf47–O261": 3.14, "Al172–O261": 2.94, "Al201–O243": 2.39}, "largest_move_of_a_host_atom_angstrom": {"within 5 Å": 1.2, "beyond": 0.57}, "hirshfeld_spins": {"N286": 0.51, "O261": 0.19, "O274": 0.15}, "hyperfine_couplings_MHz": [{"atom": "N286", "isotope": "N-14", "isotropic": 38.2, "principal_values": [0.7, 2.7, 111.2]}, {"atom": "O261", "isotope": "O-17", "isotropic": -18.4, "principal_values": [-85.1, 14.2, 15.6]}, {"atom": "O274", "isotope": "O-17", "isotropic": -15.6, "principal_values": [-69.4, 10.1, 12.5]}, {"atom": "Hf47", "isotope": "Hf-177", "isotropic": 20.4, "principal_values": [14.3, 14.5, 32.4]}], "localised_orbitals": [{"eV": 2.53, "spin": "down", "filling": 0.0, "share_on_the_near_atoms": 0.9, "largest_shares": {"N286": 0.49, "O261": 0.17, "O274": 0.14}}], "included_correction_for_periodic_images_eV": 1.32}, {"charge": "+4", "net_spin_moment_mu_B": 0, "atoms": [{"atom": "N286", "bonds_angstrom": {"O261": 1.42, "O274": 1.459, "Hf47": 2.149}, "bond_angles_degrees": [72.2, 105.8, 109.2], "iao_charge": -0.16}, {"atom": "H287", "bonds_angstrom": {"O227": 0.973}, "iao_charge": 0.36}, {"atom": "Zr41", "bonds_angstrom": {"O129": 2.004, "O235": 2.052, "O120": 2.062, "O145": 2.134, "O100": 2.152, "O108": 2.174}, "iao_charge": 1.65, "iao_charge_in_the_clean_stack": 1.66}, {"atom": "O274", "bonds_angstrom": {"N286": 1.459, "Al192": 1.818, "Hf47": 2.198}, "bond_angles_degrees": [68.6, 91.3, 136.3], "iao_charge": -0.54, "iao_charge_in_the_clean_stack": -0.83}, {"atom": "Hf47", "bonds_angstrom": {"O130": 1.971, "O137": 2.004, "O120": 2.015, "N286": 2.149, "O99": 2.191, "O274": 2.198, "O110": 2.233}, "iao_charge": 1.48, "iao_charge_in_the_clean_stack": 1.58}, {"atom": "O261", "bonds_angstrom": {"N286": 1.42, "Al200": 1.802, "Zr45": 2.345}, "bond_angles_degrees": [103.7, 113.6, 136.2], "iao_charge": -0.56, "iao_charge_in_the_clean_stack": -0.83}, {"atom": "Al172", "bonds_angstrom": {"O228": 1.762, "O223": 1.785, "O217": 1.818, "O243": 1.86}, "bond_angles_degrees": [89.3, 102.8, 103.2, 112.1, 119.9, 123.3], "iao_charge": 1.35, "iao_charge_in_the_clean_stack": 1.34}, {"atom": "Al201", "bonds_angstrom": {"O244": 1.747, "O150": 1.796, "O242": 1.81, "O250": 1.827}, "bond_angles_degrees": [86.4, 89.4, 102.9, 118.8, 121.6, 131.2], "iao_charge": 1.32, "iao_charge_in_the_clean_stack": 1.31}], "new_bonds_angstrom": {"Hf47–O99": 2.19, "Hf47–N286": 2.15, "Al172–O243": 1.86, "Al200–O254": 1.82, "O227–H287": 0.97, "O261–N286": 1.42, "O274–N286": 1.46}, "broken_bonds_angstrom": {"Zr41–O274": 2.94, "Hf47–O261": 2.94, "Al172–O261": 3.06, "Al201–O243": 2.34}, "largest_move_of_a_host_atom_angstrom": {"within 5 Å": 1.21, "beyond": 0.56}, "localised_orbitals": [{"eV": 0.43, "spin": "both", "filling": 1.0, "share_on_the_near_atoms": 0.89, "largest_shares": {"N286": 0.48, "O261": 0.19, "O274": 0.11}}], "included_correction_for_periodic_images_eV": 0.84}, {"charge": "+2", "net_spin_moment_mu_B": 0, "atoms": [{"atom": "N286", "bonds_angstrom": {"H287": 1.025, "O261": 1.455, "Al200": 1.905, "Hf47": 2.263}, "bond_angles_degrees": [98.6, 98.7, 98.9, 104.3, 104.5, 146.3], "iao_charge": -0.51}, {"atom": "H287", "bonds_angstrom": {"N286": 1.025}, "iao_charge": 0.28}, {"atom": "Zr43", "bonds_angstrom": {"O128": 2.014, "O143": 2.061, "O137": 2.069, "O115": 2.098, "O104": 2.108, "O99": 2.177}, "iao_charge": 1.62, "iao_charge_in_the_clean_stack": 1.62}, {"atom": "O265", "bonds_angstrom": {"Al180": 1.749, "Al188": 1.831, "Al161": 2.015, "Hf49": 2.608}, "bond_angles_degrees": [76.7, 91.9, 101.9, 113.4, 128.6, 131.8], "iao_charge": -0.88, "iao_charge_in_the_clean_stack": -0.85}, {"atom": "Hf47", "bonds_angstrom": {"O130": 1.994, "O120": 2.003, "O137": 2.067, "O274": 2.102, "N286": 2.263, "O110": 2.269, "O99": 2.55}, "iao_charge": 1.57, "iao_charge_in_the_clean_stack": 1.58}, {"atom": "O261", "bonds_angstrom": {"N286": 1.455, "Al172": 1.829, "Zr45": 2.254}, "bond_angles_degrees": [105.7, 108.0, 129.2], "iao_charge": -0.54, "iao_charge_in_the_clean_stack": -0.83}, {"atom": "O149", "bonds_angstrom": {"Al161": 1.972, "Hf49": 2.068, "Zr42": 2.193}, "bond_angles_degrees": [92.0, 107.8, 150.3], "iao_charge": -0.81, "iao_charge_in_the_clean_stack": -0.81}, {"atom": "Al180", "bonds_angstrom": {"O211": 1.699, "O137": 1.728, "O265": 1.749, "O237": 1.798}, "bond_angles_degrees": [94.1, 97.7, 101.9, 102.4, 128.6, 137.7], "iao_charge": 1.26, "iao_charge_in_the_clean_stack": 1.2}], "new_bonds_angstrom": {"Hf47–O99": 2.55, "Hf47–N286": 2.26, "Al161–O265": 2.01, "Al200–O254": 1.85, "Al200–N286": 1.91, "O261–N286": 1.46, "N286–H287": 1.03}, "broken_bonds_angstrom": {"Zr43–O265": 3.2, "Hf47–O261": 2.87, "O149–Al180": 2.75, "Al200–O261": 2.57}, "largest_move_of_a_host_atom_angstrom": {"within 5 Å": 0.78, "beyond": 0.25}, "included_correction_for_periodic_images_eV": 0.2}, {"charge": "+1", "net_spin_moment_mu_B": 1, "atoms": [{"atom": "N286", "bonds_angstrom": {"H287": 1.022, "Al180": 2.024, "Al200": 2.094, "Hf47": 2.357}, "bond_angles_degrees": [88.2, 89.6, 96.9, 100.0, 136.5, 160.0], "iao_charge": -0.63}, {"atom": "H287", "bonds_angstrom": {"N286": 1.022}, "iao_charge": 0.3}], "new_bonds_angstrom": {"Hf47–N286": 2.36, "Al153–O255": 2.24, "Al180–N286": 2.02, "Al200–O254": 2.01, "Al200–N286": 2.09, "N286–H287": 1.02}, "largest_move_of_a_host_atom_angstrom": {"within 5 Å": 0.49, "beyond": 0.17}, "hirshfeld_spins": {"N286": 0.7}, "hyperfine_couplings_MHz": [{"atom": "N286", "isotope": "N-14", "isotropic": 31.5, "principal_values": [-8.7, -8.1, 111.4]}, {"atom": "H287", "isotope": "H-1", "isotropic": -50.0, "principal_values": [-98.4, -57.2, 5.7]}, {"atom": "O261", "isotope": "O-17", "isotropic": -17.3, "principal_values": [-34.5, -8.9, -8.6]}, {"atom": "O283", "isotope": "O-17", "isotropic": -9.6, "principal_values": [-21.4, -3.8, -3.7]}], "localised_orbitals": [{"eV": 3.06, "spin": "down", "filling": 0.0, "share_on_the_near_atoms": 0.92, "largest_shares": {"N286": 0.6}}], "included_correction_for_periodic_images_eV": 0.05}, {"charge": "0", "net_spin_moment_mu_B": 0, "atoms": [{"atom": "N286", "bonds_angstrom": {"H287": 1.007, "Al180": 1.85, "Al192": 2.036, "Hf47": 2.127}, "bond_angles_degrees": [90.8, 94.9, 98.6, 110.5, 114.6, 137.3], "iao_charge": -0.98}, {"atom": "H287", "bonds_angstrom": {"N286": 1.007}, "iao_charge": 0.27}, {"atom": "O149", "bonds_angstrom": {"Al161": 2.02, "Hf49": 2.095, "Zr42": 2.22}, "bond_angles_degrees": [93.5, 104.1, 148.0], "iao_charge": -0.81, "iao_charge_in_the_clean_stack": -0.81}, {"atom": "Al180", "bonds_angstrom": {"O211": 1.8, "O265": 1.845, "N286": 1.85, "O137": 1.862, "O237": 1.863}, "iao_charge": 1.18, "iao_charge_in_the_clean_stack": 1.2}], "new_bonds_angstrom": {"Hf47–N286": 2.13, "Al180–N286": 1.85, "Al192–N286": 2.04, "Al200–O254": 1.86, "N286–H287": 1.01}, "broken_bonds_angstrom": {"O149–Al180": 2.47}, "largest_move_of_a_host_atom_angstrom": {"within 5 Å": 0.71, "beyond": 0.15}, "localised_orbitals": [{"eV": 0.56, "spin": "both", "filling": 1.0, "share_on_the_near_atoms": 0.84, "largest_shares": {"N286": 0.46, "O228": 0.08}}, {"eV": 0.85, "spin": "both", "filling": 1.0, "share_on_the_near_atoms": 0.89, "largest_shares": {"N286": 0.46, "O211": 0.11}}], "included_correction_for_periodic_images_eV": 0.0, "near_atoms_angstrom": {"N286": [-0.11, -0.35, -0.34], "H287": [0.11, 0.35, 0.34], "Al180": [-1.93, -0.64, -0.44], "Al192": [0.19, -2.26, 0.3], "Al200": [1.83, 1.65, -0.42], "Hf47": [0.39, -0.77, -2.37], "O211": [-2.27, 0.26, 1.09], "O283": [0.55, 2.35, 0.76], "O261": [2.23, -0.05, -1.25], "O228": [1.57, -1.67, 1.4], "O237": [-1.66, -2.29, 0.39], "Al172": [2.72, -0.84, 0.36], "Al179": [-1.35, -0.07, 2.57], "O212": [0.4, 0.43, 2.86], "O137": [-1.59, -1.45, -2.08], "O274": [0.9, -2.54, -1.34], "O217": [2.73, 0.84, 1.06], "O149": [-2.28, 1.68, -1.24], "Al195": [0.83, 2.1, 2.5], "Al161": [-3.2, 1.75, 0.55], "O265": [-3.68, -0.48, -1.02], "Zr42": [-0.95, 2.67, -2.72], "Hf49": [-4.06, 1.36, -2.29]}}], "hydrogen's_vibrations_in_r²SCAN": {"charge": "0", "stretches_with_only_that_bond's_atoms_moving_per_cm": [{"bond": "N286–H287", "length_angstrom": 1.02, "with_H": {"harmonic": 3410, "anharmonic_fundamental": 3246}, "with_D": {"harmonic": 2491, "anharmonic_fundamental": 2403}}]}, "higher_forms_with_the_passivant": {"charge +6": {"HSE06": [{"eV_higher": 0.03, "net_spin_moment_mu_B": 0, "new_bonds_angstrom": {"Zr42–H287": 2.4, "Hf47–O99": 2.05, "Hf47–N286": 2.32, "Al153–O255": 2.15, "Al172–O243": 1.89, "Al185–O230": 2.08, "Al192–O231": 1.86, "Al200–O254": 1.81, "O227–H287": 0.98, "O261–N286": 1.3, "O274–N286": 1.18}, "broken_bonds_angstrom": {"Zr41–O274": 2.95, "Hf47–O261": 3.28, "Hf47–O274": 2.98, "O149–Al180": 2.74, "Al172–O261": 2.78, "Al192–O274": 2.79}}], "r²SCAN": [{"eV_higher": 0.14, "net_spin_moment_mu_B": 0, "new_bonds_angstrom": {"Zr42–H287": 2.42, "Hf47–O99": 2.02, "Al153–O255": 2.16, "Al172–O243": 1.87, "Al192–O231": 1.86, "Al200–O254": 1.81, "O227–H287": 0.98, "O261–N286": 1.3, "O274–N286": 1.23}, "broken_bonds_angstrom": {"Zr41–O274": 2.95, "Hf47–O261": 3.22, "O149–Al180": 2.52, "Al172–O261": 3.0, "Al192–O274": 2.97, "Al201–O243": 2.33}}, {"eV_higher": 1.02, "net_spin_moment_mu_B": 0, "new_bonds_angstrom": {"Hf47–O99": 2.09, "Hf50–O100": 2.51, "Al153–O255": 1.98, "Al172–O243": 1.8, "Al196–O262": 2.29, "Al197–O251": 1.88, "Al200–O254": 1.86, "Al200–O264": 1.93, "Al200–N286": 2.06, "O217–N286": 1.28, "O261–N286": 1.24, "O274–H287": 0.97}, "broken_bonds_angstrom": {"Hf47–O261": 3.23, "O149–Al180": 2.59, "Al172–O261": 2.83, "Al197–O217": 3.0, "Al200–O217": 2.76, "Al200–O261": 3.02, "Al201–O243": 2.5}}]}, "charge +2": {"HSE06": [{"eV_higher": 0.13, "net_spin_moment_mu_B": 0, "new_bonds_angstrom": {"Hf47–N286": 2.6, "Al161–O265": 1.99, "Al180–N286": 2.02, "Al200–O254": 1.98, "Al200–N286": 2.28, "O211–N286": 1.5, "N286–H287": 1.02}, "broken_bonds_angstrom": {"Zr43–O265": 3.29, "O149–Al180": 2.61, "Al161–O211": 2.55}}], "r²SCAN": [{"eV_higher": 0.05, "net_spin_moment_mu_B": 0, "new_bonds_angstrom": {"Hf47–N286": 2.26, "Al172–O243": 1.85, "Al200–O254": 1.86, "Al200–N286": 1.89, "O261–N286": 1.51, "N286–H287": 1.03}, "broken_bonds_angstrom": {"Al172–O261": 3.07, "Al201–O243": 2.63}}, {"eV_higher": 0.15, "net_spin_moment_mu_B": 0, "new_bonds_angstrom": {"Hf47–N286": 2.83, "Al180–N286": 1.89, "Al192–N286": 2.13, "Al200–O254": 1.81, "O211–N286": 1.54, "N286–H287": 1.01}, "broken_bonds_angstrom": {"O149–Al180": 2.49, "Al161–O211": 2.5}}, {"eV_higher": 0.57, "net_spin_moment_mu_B": 0, "new_bonds_angstrom": {"Hf47–N286": 2.1, "Al179–O205": 1.91, "Al200–O254": 1.86, "Al200–N286": 1.85, "O212–H287": 0.98, "O261–N286": 1.47}, "broken_bonds_angstrom": {"Hf47–O261": 2.85, "Al179–O212": 2.9, "Al200–O261": 2.68, "Al204–O205": 2.49}}]}, "charge +1": {"r²SCAN": [{"eV_higher": 0.27, "net_spin_moment_mu_B": 1, "new_bonds_angstrom": {"Hf47–N286": 2.33, "Al180–N286": 1.95, "Al192–N286": 2.06, "Al200–O254": 1.84, "N286–H287": 1.01}}, {"eV_higher": 1.01, "net_spin_moment_mu_B": 1, "new_bonds_angstrom": {"Hf47–N286": 2.22, "Al179–O205": 1.91, "Al180–N286": 1.91, "Al200–N286": 1.91, "O212–H287": 0.98}, "broken_bonds_angstrom": {"Al179–O212": 2.93, "Al204–O205": 2.41}}]}, "charge 0": {"r²SCAN": [{"eV_higher": 0.6, "net_spin_moment_mu_B": 0, "new_bonds_angstrom": {"Hf47–N286": 2.19, "O131–Al165": 2.09, "O145–Al192": 1.86, "Al171–O228": 2.13, "Al180–N286": 1.87, "Al200–N286": 1.9, "N286–H287": 1.03}, "broken_bonds_angstrom": {"O149–Al180": 2.67, "Al192–O228": 2.89}}, {"eV_higher": 1.26, "net_spin_moment_mu_B": 0, "new_bonds_angstrom": {"Hf47–N286": 2.18, "Al179–O205": 1.91, "Al180–N286": 1.88, "Al192–N286": 2.06, "Al200–N286": 1.87, "O212–H287": 0.99}, "broken_bonds_angstrom": {"Al179–O212": 2.99, "Al204–O205": 2.42}}]}}, "charges_tried_and_not_held_with_the_passivant": {"r²SCAN": {"+3": "a hole lay in the stack's own filled states, wholly or in part"}}, "run_times": ["r²SCAN relaxation in our DFT code, 14 runs (284 to 285 atoms): 143 to 477 s each on 16 vCPUs (AMD EPYC).", "search of the defect's forms with the learned potential PET-MAD, 4 runs (284 to 286 atoms): 206 to 726 s each on 16 vCPUs (AMD EPYC).", "r²SCAN single point with a search for lower states in our DFT code, 4 runs (284 to 285 atoms): 300 to 779 s each on 16 vCPUs (AMD EPYC).", "r²SCAN rough single points on the proposed forms in our DFT code, 8 runs (284 to 286 atoms): 209 to 508 s each on 16 vCPUs (AMD EPYC, AMD EPYC 9755, Intel Xeon 6975P-C, Intel Xeon Platinum 8259CL).", "relaxations with a learned potential, and not DFT, 12 runs (284 to 286 atoms): 7 to 26 s each on one shared H100.", "HSE06 relaxation in our DFT code, 4 runs (284 to 285 atoms): 685 to 824 s each on 16 vCPUs (AMD EPYC, AMD EPYC 9755).", "HSE06 single point with a search for lower states in our DFT code (285 atoms): 51 s on one H200.", "HSE06 relaxation in our DFT code (284 atoms): 1,491 s on 32 vCPUs (Intel Xeon).", "HSE06 single point with a search for lower states in our DFT code, 9 runs (284 to 286 atoms): 51 to 72 s each on one H100.", "r²SCAN relaxation in our DFT code, 37 runs (285 to 286 atoms): 14 to 52 s each on one H100.", "r²SCAN single point with a search for lower states in our DFT code, 6 runs (286 atoms): 17 to 25 s each on one H100.", "HSE06 relaxation in our DFT code, 9 runs (286 atoms): 20 to 45 s each on one H100.", "HISS single point with a search for lower states in our DFT code, 3 runs (284 atoms): 1,507 to 3,506 s each on 32 vCPUs (AMD EPYC, Intel Xeon).", "HISS single point with a search for lower states in our DFT code (285 atoms): 72 s on one H200.", "TASK single point with a search for lower states in our DFT code, 4 runs (284 to 285 atoms): 287 to 2,453 s each on 16 vCPUs (AMD EPYC, Intel Xeon).", "HISS single point with a search for lower states in our DFT code, 6 runs (286 atoms): 67 to 77 s each on one H100.", "TASK single point with a search for lower states in our DFT code, 6 runs (286 atoms): 17 to 24 s each on one H100.", "r²SCAN displacements of hydrogen in our DFT code (286 atoms): 645 s on 16 vCPUs (AMD EPYC 9755)."]}